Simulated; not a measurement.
{"formula": "Bi2MgO5", "space_group": "Pbca", "property": "point defect", "of": {"defect": "C on O's site", "site": ["O", "8c", 0.3197, 0.1699, 0.2714]}, "method": {"name": "r²SCAN supercell at one k-point, searched from several starting structures in PBEsol, corrected for its size, and set against HSE06's band edges", "program": "VASP 6.6.1, with our DFT code for the band edges and the permittivity, and pydefect 0.10.1 for the correction", "known_error": "Twenty-four acceptors' levels were 0.26 eV from measured ones on average, and mostly too deep; formation energies were 0.5 eV off for Schottky and Frenkel pairs, nearly all in halides, and a like calculation of neutral oxygen vacancies was 0.8 eV off."}, "notes": ["Only the nearest neighbours are listed, so longer bonds may be left out."], "caution": "Some of these results are doubtful; see the notes after them.", "values": {"stable_charges": null, "transition_levels": null, "formation_energy_with_fermi_level_at_valence_band_top_eV": null, "formation_energy_with_fermi_level_in_mid_gap_eV": null}, "structure": {"cell": {"a": 5.506, "b": 16.031, "c": 10.122}, "sites": [["Bi", "8c", 0.1134, 0.2478, 0.137], ["Bi", "8c", 0.1042, 0.0648, 0.8834], ["Mg", "8c", -0.053, 0.5987, 0.1438], ["O", "8c", 0.0262, 0.6797, 0.6889], ["O", "8c", 0.1049, 0.5119, 0.7694], ["O", "8c", 0.1806, 0.6353, 0.0058], ["O", "8c", 0.1871, 0.5512, 0.4811], ["O", "8c", 0.3197, 0.1699, 0.2714]], "relaxed_in": "r²SCAN", "starting_structure": "a calculated one from the Materials Project"}, "ground_state": {"method": "r²SCAN", "program": "our DFT code", "energy_above_hull_meV_per_atom": 34, "magnetic_order": "none"}, "notes_on_the_results": {"notes": ["Charges from +4 to −2 were calculated, in a supercell of 128 atoms whose images lie 11.0 Å apart. There, at one mean-value k-point, away from Γ, VASP relaxed 24 defect structures with PBEsol, and then, with r²SCAN, the best at each charge that the defect held. A relaxation stops, often at its first step in the second functional, once it is predicted to gain under 4 meV more in the first or 8 meV in the second, and that gain is counted. One that runs out of steps may have up to 50 meV left. The size correction (after Kumagai and Oba) uses a static permittivity of 16 to 22 by axis. Of three sites it is on the one that is lowest at a charge of −2, by 4.52 and 4.58 eV in PBEsol. Its other charges were started only there, and on another site its levels may differ. Of the five sites that O has, only three were calculated.", "The band edges are HSE06's, by our DFT code, 1.7 eV apart. Aligned by the mean electrostatic potential, HSE06's valence-band top lies 0.56 eV below r²SCAN's, and its conduction-band bottom 0.17 eV above r²SCAN's, whose gap is 0.93 eV with the supercell's settings. These values leave out spin–orbit coupling, which hardly changes the ground state's gap. Unless it is said below, a deep level stays put while those edges move, so its depth changes by that edge's shift.", "The defect's levels aren't settled, since at a charge of +4 and 0 a run didn't finish or didn't settle.", "The study goes on without counting those runs of the defect, so none of the numbers below is settled. As the Fermi level rises through the gap, the defect's charge goes from +4 to +1, then 0. (+4/+1) isn't settled: at a charge of +3, the search for a trapped electron found only one that has at most a quarter of its orbital on any one atom, and whose depth this method can't give. Such a carrier can still be a small polaron that one atom shares with its neighbours. By r²SCAN or r²SCAN+rVV10, with the self-interaction taken out, most that we examined had over two thirds of their orbital on seven atoms. Whatever that state's energy, the charges +4 and +2 cross 1.11 eV above the valence-band top and 0.55 eV below the conduction-band bottom. The charge of +1 may not be stable at all, since the state at a charge of +3 may lie lower. (+1/0) lies 1.27 eV above the valence-band top and 0.40 eV below the conduction-band bottom.", "At a charge of 0, it has 2 O at 1.25 to 1.30 Å and 1 Bi at 2.35 Å, where O had 2 Mg at 2.05 to 2.15 Å and 2 Bi at 2.17 to 2.24 Å (of which 1 Bi is now 2.81 Å away and 2 Mg are now 2.68 to 4.31 Å away), and lies 1.4 Å off the site, and one O atom has moved 1.9 Å towards the defect's site. At a charge of +1, with one unpaired electron and 65% of the atoms' spin on three O and one Bi, it has 2 O at 1.26 to 1.30 Å and 1 Bi at 2.34 Å, where O had 2 Mg at 2.05 to 2.15 Å and 2 Bi at 2.17 to 2.24 Å (of which 1 Bi is now 2.82 Å away and 2 Mg are now 2.70 to 4.39 Å away), and lies 1.5 Å off the site, and one O atom has moved 1.8 Å towards the defect's site. At a charge of +4, it has 1 O at 1.15 Å, where O had 2 Mg at 2.05 to 2.15 Å and 2 Bi at 2.17 to 2.24 Å (of which 2 Bi are now 2.76 to 3.24 Å away and 2 Mg are now 2.77 Å away), and lies 1.0 Å off the site, and one Mg atom has moved 1.3 Å away from the defect's site.", "Formation energy, not settled: 7.05 eV with the Fermi level in mid-gap (3.73 eV at the valence-band top and 7.77 eV at the conduction-band bottom), with chemical potentials, counted from the elements at 0 K, of −5.00 eV for C and −0.04 eV for O, in equilibrium with solid Bi₄O₇ from the Materials Project, solid BiO₂ from the Materials Project, solid Bi₂Mg₄O₉ from Alexandria and solid MgCO₃ from the Materials Project. By these energies the crystal can't form from O₂ at 1000 K and 1 bar (−1.10 eV for O), so, of the growths that its competing phases allow, the one that needs the least of that gas is taken, whether or not it is the best. These energies put the crystal 34 meV per atom above its competing phases of other formulas, so it is taken as level with them, which narrows the chemical potentials' range or fixes them.", "At a charge of +2 the defect can capture an electron from the conduction-band bottom, which frees 1.11 eV. Its luminescence isn't settled, since with the atoms held the charge of +1 didn't stay on the defect, so these numbers are only for information. The atoms then rearrange, by 22.3 amu^½ Å in mass-weighted distance, and give 1.18 eV to phonons, which is more than that, so it gives off no light. Of that relaxation, 0.11 eV is the correction for the cell's size, mostly for the ions' polarisation beyond it. The motion and its forces are only those within the cell. An atom moves by 1.5 Å or more, so that distance is too long if a like site lies nearer. By the forces that set off that motion, the phonons' mean energy is 12 meV, and so the Huang–Rhys factor is 97. The two states' parabolas cross 0.00 eV up, which is the classical barrier to capture without light. Any error in HSE06's gap passes into these energies. This capture is at the level (+2/+1), 0.55 eV above the valence-band top and 1.11 eV below the conduction-band bottom. That isn't among the levels above, since the state at a charge of +2 misses being stable by 0.37 eV where it comes nearest. In that state, it has 1 O at 1.15 Å, where O had 2 Mg at 2.05 to 2.15 Å and 2 Bi at 2.17 to 2.24 Å (of which 2 Bi are now 2.73 to 3.27 Å away and 2 Mg are now 2.81 Å away), and lies 0.9 Å off the site, and one Mg atom has moved 1.3 Å away from the defect's site.", "At a charge of +4, 0 and −2 at least one starting structure didn't settle, or rearranged the whole cell, and is left out.", "These further numbers aren't settled. A state at a charge of +3 isn't counted, since a carrier might trap itself more deeply. If it is counted, then by r²SCAN's own states, at +4, +3, +2, +1, 0 and −2, (+4/+1) lies 0.74 eV below the conduction-band bottom, and the metastable (+4/+3) lies 0.57 eV below the conduction-band bottom. At a charge of +3 the search for a trapped electron found one that is bound by 0.68 eV, but only 19% of it lies on its leading atom. The distortion that traps the electron costs 0.58 eV, so that its light would peak at 0.39 eV.", "The remaining notes are on the crystal's structure and ground state.", "The crystal's relaxation moved far from the starting structure.", "At its size, the gap in r²SCAN is typically 20 to 40% too narrow, by our tests, and can be under half the real one."]}, "run_times": {"this_property": ["Our DFT code, r²SCAN single point (64 atoms, 12 k-points): 30 s on 4 vCPUs (Intel Xeon Platinum 8488C).", "Our DFT code, HSE06 single point with band energies (64 atoms, 8 k-points, bands at 1 k-point): 5.0 min on 32 vCPUs (AMD EPYC).", "Our DFT code, r²SCAN single point with band energies (64 atoms, 30 k-points, bands at 4 k-points): 49 s on 4 vCPUs (Intel Xeon 6975P-C).", "Our DFT code, r²SCAN DFPT Γ-point phonons, permittivity and Born charges with their ground state (64 atoms, 30 k-points, further k-points of its own for the field's response): 24 min on 16 vCPUs (AMD EPYC).", "pydefect, finite-size charge corrections, 34 runs: 2 to 5 s each on 4 vCPUs, summing to 1.8 min.", "Its runs, timed or not, include those on the perfect crystal, and any on an element, but not those behind its hull of competing phases."]}}